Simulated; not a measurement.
{"formula": "(Br5)(AsF6)", "space_group": "C2/c", "property": "electric field gradients and quadrupole couplings", "method": {"name": "r²SCAN+rVV10", "program": "dft", "known_error": "In our tests on 74 crystals, 83 quadrupole couplings of various elements lay typically 10% from the measured ones, and within 25% four times in five, though small ones can be far off."}, "notes": ["The gradients are for atoms at rest. Vzz is the tensor's principal value of largest size. A coupling is the size of eQVzz/h, for the isotope's tabulated quadrupole moment Q (Stone, IAEA, INDC(NDS)-0833, 2021). A site's number counts its element's sites in the structure's order."], "caution": "Some of these results are doubtful; see the notes after them.", "structure": {"cell": {"a": 12.84, "b": 8.815, "c": 10.636, "beta": 100.87}, "sites": [["As", "4e", 0, 0.3588, 0.25], ["Br", "4a", 0, 0, 0], ["Br", "8f", 0.0756, 0.2418, 0.924], ["Br", "8f", 0.1981, 0.1511, 0.8122], ["F", "8f", 0.0376, 0.3625, 0.4174], ["F", "8f", 0.0939, 0.2206, 0.2416], ["F", "8f", 0.0947, 0.502, 0.7403]], "relaxed_in": "r²SCAN+rVV10", "starting_structure": "a calculated one from the Open Quantum Materials Database"}, "values": {"sites": {"As": {"Vzz_1e21_V_per_m2": 2.35, "asymmetry": 0.13, "isotope": "75As", "quadrupole_coupling_size_MHz": 17.6, "highest_NQR_line_MHz": 8.84}, "Br1": {"Vzz_1e21_V_per_m2": 118, "asymmetry": 0.11, "Vzz_axis": "towards a neighbouring Br", "isotope": "79Br", "quadrupole_coupling_size_MHz": 879, "highest_NQR_line_MHz": 440}, "Br2": {"Vzz_1e21_V_per_m2": 82.3, "asymmetry": 0.98, "isotope": "79Br", "quadrupole_coupling_size_MHz": 614, "highest_NQR_line_MHz": 353}, "Br3": {"Vzz_1e21_V_per_m2": 114, "asymmetry": 0.07, "Vzz_axis": "towards a neighbouring Br", "isotope": "79Br", "quadrupole_coupling_size_MHz": 848, "highest_NQR_line_MHz": 424}, "F1": {"Vzz_1e21_V_per_m2": 18.9, "asymmetry": 0.13}, "F2": {"Vzz_1e21_V_per_m2": 19.8, "asymmetry": 0.01}, "F3": {"Vzz_1e21_V_per_m2": 19.2, "asymmetry": 0.05}}}, "ground_state": {"method": "r²SCAN+rVV10", "program": "dft", "energy_above_hull_meV_per_atom": 30, "magnetic_order": "none"}, "notes_on_the_results": {"notes": ["By Löwdin's projections, Br1's p orbital along the axis of Vzz holds 1.01 electrons, and the two across it 1.97 each on average; Br2's p orbital along the axis of Vzz holds 1.10 electrons, and the two across it 1.77 each on average; Br3's p orbital along the axis of Vzz holds 1.00 electrons, and the two across it 1.97 each on average. These counts move charge from anions to cations, so they compare only between sites with like neighbours, and to about 0.03 electron. In our tests such counts followed large changes of a gradient, but not always those of about 10%.", "Where the asymmetry is near 1, Vzz's sign and axis say little.", "The remaining notes are on the crystal's structure and ground state.", "The crystal's relaxation moved far from the starting structure.", "The crystal lies 30 meV per atom above another structure of this formula, one built by analogy with a form of AsI₅F₆, in space group C2/c too but with its atoms arranged differently.", "In our tests on crystals of molecules, so narrow a gap in r²SCAN+rVV10 was typically 25 to 40% narrower than HSE06's, which may itself be too narrow."]}, "run_times": {"this_property": ["r²SCAN+rVV10 single point with electric field gradients (24 atoms, 72 k-points): 15 s on 16 vCPUs (AMD EPYC).", "r²SCAN+rVV10 single point (24 atoms, 72 k-points): 16 s on 16 vCPUs (Intel Xeon).", "Together these used 8.3 vCPU-minutes."]}}